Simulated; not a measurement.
{"material": "AlN with Mg on 8.33% of the cation sites and O on 8.33% of the anion sites, stress-free", "series": ["AlN with n Mg on cation sites and n O on anion sites, in a cell of 48 formula units, stress-free: the number n changes", "Wurtzites with 4 Mg on cation sites and 4 O on anion sites, in a cell of 48 formula units, stress-free: the host changes", "AlN with 4 X on cation sites and 4 O on anion sites, in a cell of 48 formula units, stress-free: the element X changes"], "method": "Plane-wave PAW DFT in our DFT code, with static nuclei, in a neutral periodic cell of 48 formula units, Al44Mg4N44O4. Structures were searched with the learned potential PET-MAD, which also proposed the steps, and relaxed on r²SCAN+rVV10's forces at the k-point (¼, ¼, ¼). Values in r²SCAN, PBEsol and LDA are each relaxed again in that functional, on its own lattice, and HSE06's are single points on the r²SCAN+rVV10 structures. Energies, gaps and charges are taken on four k-points that include Γ, after a search for lower electronic states, which also tries spin in the main method, and in the others if the gap is narrow. A gap is between the last filled and the first empty level there, a defect's included. The smooth cutoff is centred at 570 eV, or 510 eV in HSE06. The cell's size and c/a are free, and it keeps its hexagonal or cubic shape. The cations are in one fixed quasi-random arrangement. Coordinations are Hoppe's effective ones, with their weighted bond lengths. PET-MAD tried each compensating vacancy or guest anion on each site in turn, separately in each stress-free phase. The layered structure is the wurtzite's own cell, relaxed with each column's mean buckling held at zero, so it needn't be a minimum. Rock salt and zinc blende have a quasi-random arrangement of their own. Two cells' levels are lined up by the mean electrostatic potential at their N atoms. There is no vibrational, surface or interface energy.", "known_errors": ["The checks against measurements give mean differences, for r²SCAN+rVV10 unless another method is named. Our marks were set beforehand. A value's is in brackets, and changes between compositions or stresses have to be within 50% of their size, with 80% going the right way.", "The lattice constant a, against AlScN and GaScN films: 0.8% off on 13 values (mark 1%); the changes are 31% off; 9 of 9 go the right way. This met our marks.", "The ratio c/a, against AlScN, AlBN, GaScN and ZnMgO films: 0.9% off on 20 values (mark 1.5%); the changes are 33% off; 12 of 12 go the right way. This met our marks.", "The HSE06 gap, against AlScN, AlBN, AlYN and ZnMgO films: 12% off on 13 values (mark 10%); the changes are 39% off; 7 of 8 go the right way. This missed our marks.", "The dopant's share past which rock salt is lower than wurtzite, against where it first appears in films: 33% off on 4 values (mark 25%). This missed our marks. It's 49% against 35 to 40% in AlScN, 37% against 58% in ZnMgO, and 19% against 30% in AlCrN.", "Other dopants weren't checked, nor the effects of vacancies or strain.", "VASP's r²SCAN+rVV10 differs by 1% on 7 energies (of 339 meV per formula unit on average).", "In undoped crystals, on 33 energies (of 350 meV per formula unit on average), the differences from the RPA are 3% for r²SCAN+rVV10, 5% for r²SCAN, 9% for PBEsol, 6% for LDA and 4% for HSE06.", "A doped cell's stress-free phases are searched twice, the second time harder. So a lower form may remain.", "Another quasi-random arrangement of the dopants changed 36 energies between phases by 5% on average, and 27 meV per formula unit at most."], "energy_over_the_wurtzite_phase_meV_per_formula_unit": {"layered hexagonal (held flat)": {"r²SCAN+rVV10": 179.3, "r²SCAN": 189.2, "PBEsol": 150.2, "LDA": 144.8, "HSE06": 179.3, "methods_agree_on_the_sign": "yes"}, "rock salt": {"r²SCAN+rVV10": 250.1, "r²SCAN": 291.1, "PBEsol": 168.8, "LDA": 150.8, "HSE06": 247.1, "methods_agree_on_the_sign": "yes"}, "zinc blende": {"r²SCAN+rVV10": 43.5, "r²SCAN": 43.8, "PBEsol": 40.2, "LDA": 40.8, "HSE06": 47.5, "methods_agree_on_the_sign": "yes"}}, "lowest_of_these": {"r²SCAN+rVV10": "wurtzite", "r²SCAN": "wurtzite", "PBEsol": "wurtzite", "LDA": "wurtzite", "HSE06": "wurtzite"}, "changes": {"from": "AlN, stress-free", "the layered hexagonal (held flat) phase's energy over the wurtzite phase's, in meV per formula unit": {"r²SCAN+rVV10": -38.1, "r²SCAN": -38.2, "PBEsol": -34.5, "LDA": -36.4, "HSE06": -36.6, "methods_agree_on_the_sign": "yes"}, "the rock salt phase's energy over the wurtzite phase's, in meV per formula unit": {"r²SCAN+rVV10": -50.8, "r²SCAN": -51.1, "PBEsol": -39.9, "LDA": -43.2, "HSE06": -43.3, "methods_agree_on_the_sign": "yes"}, "the zinc blende phase's energy over the wurtzite phase's, in meV per formula unit": {"r²SCAN+rVV10": -4.4, "r²SCAN": -4.5, "PBEsol": -4.3, "LDA": -4.3, "HSE06": -4.8, "methods_agree_on_the_sign": "yes"}, "the wurtzite phase's gap, in eV": {"r²SCAN+rVV10": -0.53, "r²SCAN": -0.53, "PBEsol": -0.5, "LDA": -0.54, "HSE06": -0.51, "methods_agree_on_the_sign": "yes"}, "the wurtzite phase's last filled and first empty levels, in eV": {"HSE06": [0.06, -0.45]}}, "phases": {"wurtzite": {"search": "PET-MAD relaxed 251 starts, of which 251 kept this phase, and r²SCAN+rVV10 refined 18.", "r²SCAN+rVV10": {"a_A": 3.119, "c_A": 4.981, "c_over_a": 1.597, "mean_u": 0.3828, "least_and_most_buckling_of_a_column_A": [0.5, 0.63], "volume_per_cation_site_A3": 20.98, "by_element": {"Al": {"coordination": 4.0, "bond_A": 1.885, "bader_charge_e": 2.5}, "Mg": {"coordination": 4.0, "bond_A": 2.023, "bader_charge_e": 1.7}, "N": {"coordination": 4.0, "bond_A": 1.889, "bader_charge_e": -2.5}, "O": {"coordination": 3.8, "bond_A": 1.924, "bader_charge_e": -1.78}}}, "r²SCAN": {"a_A": 3.123, "c_A": 4.988}, "PBEsol": {"a_A": 3.129, "c_A": 4.991}, "LDA": {"a_A": 3.104, "c_A": 4.951}, "gap_eV": {"r²SCAN+rVV10": 4.36, "r²SCAN": 4.37, "PBEsol": 3.61, "LDA": 3.88, "HSE06": 5.12}, "lowest_sites_found": [{"what": "O", "bonded_sites": ["Al", "Al", "Al", "Mg"], "nearest_dopant_A": 1.9}, {"what": "O", "bonded_sites": ["Al", "Al", "Al", "Mg"], "nearest_dopant_A": 1.9}, {"what": "O", "bonded_sites": ["Al", "Al", "Al", "Mg"], "nearest_dopant_A": 1.9}, {"what": "O", "bonded_sites": ["Al", "Al", "Mg", "Mg"], "nearest_dopant_A": 1.9}]}, "layered hexagonal (held flat)": {"r²SCAN+rVV10": {"a_A": 3.303, "c_A": 4.151, "c_over_a": 1.257, "mean_u": 0.5, "least_and_most_buckling_of_a_column_A": [0.0, 0.0], "volume_per_cation_site_A3": 19.61, "by_element": {"Al": {"coordination": 4.7, "bond_A": 1.942, "bader_charge_e": 2.53}, "Mg": {"coordination": 4.9, "bond_A": 2.05, "bader_charge_e": 1.72}, "N": {"coordination": 4.7, "bond_A": 1.947, "bader_charge_e": -2.52}, "O": {"coordination": 4.3, "bond_A": 1.972, "bader_charge_e": -1.79}}}, "r²SCAN": {"a_A": 3.306, "c_A": 4.157}, "PBEsol": {"a_A": 3.315, "c_A": 4.159}, "LDA": {"a_A": 3.29, "c_A": 4.116}, "gap_eV": {"r²SCAN+rVV10": 3.76, "r²SCAN": 3.78, "PBEsol": 3.07, "LDA": 3.33, "HSE06": 4.51}, "last_filled_and_first_empty_levels'_shifts_from_the_wurtzite_phase_eV": {"HSE06": [0.96, 0.35]}}, "rock salt": {"search": "PET-MAD relaxed 251 starts, of which 251 kept this phase, and r²SCAN+rVV10 refined 18.", "r²SCAN+rVV10": {"a_A": 4.052, "volume_per_cation_site_A3": 16.63, "by_element": {"Al": {"coordination": 6.0, "bond_A": 2.018, "bader_charge_e": 2.54}, "Mg": {"coordination": 6.0, "bond_A": 2.092, "bader_charge_e": 1.72}, "N": {"coordination": 6.0, "bond_A": 2.019, "bader_charge_e": -2.54}, "O": {"coordination": 5.9, "bond_A": 2.064, "bader_charge_e": -1.79}}}, "r²SCAN": {"a_A": 4.056}, "PBEsol": {"a_A": 4.063}, "LDA": {"a_A": 4.028}, "gap_eV": {"r²SCAN+rVV10": 5.37, "r²SCAN": 5.36, "PBEsol": 4.38, "LDA": 4.53, "HSE06": 5.96}, "last_filled_and_first_empty_levels'_shifts_from_the_wurtzite_phase_eV": {"HSE06": [0.68, 1.52]}, "lowest_sites_found": [{"what": "O", "bonded_sites": ["Al", "Al", "Al", "Al", "Mg", "Mg"], "nearest_dopant_A": 2.0}, {"what": "O", "bonded_sites": ["Al", "Al", "Al", "Al", "Mg", "Mg"], "nearest_dopant_A": 2.0}, {"what": "O", "bonded_sites": ["Al", "Al", "Al", "Al", "Mg", "Mg"], "nearest_dopant_A": 2.0}, {"what": "O", "bonded_sites": ["Al", "Al", "Al", "Al", "Al", "Mg"], "nearest_dopant_A": 2.0}]}, "zinc blende": {"search": "PET-MAD relaxed 251 starts, of which 251 kept this phase, and r²SCAN+rVV10 refined 12.", "r²SCAN+rVV10": {"a_A": 4.382, "volume_per_cation_site_A3": 21.04, "by_element": {"Al": {"coordination": 4.0, "bond_A": 1.886, "bader_charge_e": 2.49}, "Mg": {"coordination": 4.0, "bond_A": 2.02, "bader_charge_e": 1.7}, "N": {"coordination": 4.0, "bond_A": 1.891, "bader_charge_e": -2.49}, "O": {"coordination": 3.8, "bond_A": 1.92, "bader_charge_e": -1.78}}}, "r²SCAN": {"a_A": 4.388}, "PBEsol": {"a_A": 4.394}, "LDA": {"a_A": 4.359}, "gap_eV": {"r²SCAN+rVV10": 3.69, "r²SCAN": 3.73, "PBEsol": 3.0, "LDA": 3.05, "HSE06": 4.36}, "last_filled_and_first_empty_levels'_shifts_from_the_wurtzite_phase_eV": {"HSE06": [-0.09, -0.84]}, "lowest_sites_found": [{"what": "O", "bonded_sites": ["Al", "Al", "Al", "Mg"], "nearest_dopant_A": 1.9}, {"what": "O", "bonded_sites": ["Al", "Al", "Mg", "Mg"], "nearest_dopant_A": 1.9}, {"what": "O", "bonded_sites": ["Al", "Al", "Mg", "Mg"], "nearest_dopant_A": 1.9}, {"what": "O", "bonded_sites": ["Al", "Al", "Al", "Mg"], "nearest_dopant_A": 1.9}]}}, "r²SCAN+rVV10_structure_of_the_wurtzite_phase": {"cell_A": [[9.357, 0.0, 0.0], [0.0, 10.805, 0.0], [0.0, 0.0, 9.961]], "fractional_positions": {"Al": "0.9989 0.0012 0.0007; 0.1672 0.2505 0.9991; 0.0018 0.1680 0.2499; 0.1639 0.4163 0.2528; 0.9949 0.0010 0.5009; 0.1669 0.2521 0.5000; 0.0014 0.1673 0.7494; 0.1627 0.4168 0.7519; 0.9990 0.5002 0.9998; 0.1640 0.7493 0.0012; 0.9981 0.6670 0.2496; 0.1637 0.9163 0.2434; 0.9985 0.4989 0.4998; 0.1642 0.7472 0.5002; 0.9983 0.6667 0.7498; 0.1666 0.9171 0.7544; 0.3327 0.0007 0.9995; 0.5003 0.2498 0.0016; 0.3319 0.1688 0.2504; 0.5042 0.4129 0.2419; 0.5020 0.2435 0.4996; 0.3345 0.1643 0.7502; 0.3334 0.4992 0.0059; 0.4990 0.7503 0.9931; 0.3291 0.6688 0.2531; 0.5009 0.9210 0.2509; 0.5030 0.7521 0.5035; 0.3303 0.6706 0.7525; 0.4988 0.9176 0.7516; 0.6679 0.0006 0.9987; 0.8337 0.2499 0.9991; 0.6690 0.1652 0.2492; 0.8342 0.4149 0.2494; 0.6686 0.9981 0.4994; 0.8350 0.2490 0.4998; 0.6659 0.1658 0.7483; 0.8331 0.4166 0.7495; 0.6668 0.4976 0.0029; 0.8351 0.7516 0.0003; 0.8351 0.9168 0.2496; 0.6745 0.5016 0.5023; 0.8307 0.7490 0.5012; 0.6684 0.6658 0.7498; 0.8339 0.9171 0.7499", "Mg": "0.3356 0.0011 0.4983; 0.5001 0.4151 0.7544; 0.3336 0.5017 0.4931; 0.6688 0.6669 0.2483", "N": "0.0010 0.0025 0.1918; 0.1665 0.2514 0.1886; 0.0020 0.1640 0.4412; 0.1559 0.4134 0.4393; 0.0021 0.9997 0.6896; 0.1685 0.2521 0.6922; 0.0008 0.1667 0.9399; 0.1676 0.4182 0.9416; 0.0000 0.5007 0.1900; 0.1668 0.7501 0.1917; 0.9987 0.6667 0.4414; 0.0008 0.5006 0.6912; 0.1651 0.7513 0.6899; 0.0002 0.6663 0.9397; 0.1648 0.9157 0.9453; 0.3315 0.9992 0.1943; 0.5009 0.2460 0.1928; 0.3326 0.1791 0.4361; 0.3309 0.9973 0.7023; 0.4993 0.2406 0.6852; 0.3336 0.1669 0.9428; 0.4976 0.4168 0.9564; 0.3350 0.5019 0.1999; 0.3344 0.6821 0.4381; 0.5124 0.9113 0.4351; 0.4980 0.7488 0.6961; 0.3316 0.6660 0.9431; 0.5004 0.9166 0.9442; 0.6675 0.9986 0.1889; 0.8354 0.2480 0.1902; 0.6698 0.1651 0.4395; 0.8335 0.4144 0.4403; 0.6672 0.9981 0.6909; 0.8344 0.2491 0.6905; 0.6667 0.1668 0.9402; 0.8341 0.4161 0.9401; 0.6686 0.4900 0.1904; 0.8441 0.7569 0.1866; 0.6646 0.6651 0.4512; 0.8357 0.9156 0.4409; 0.6746 0.5033 0.6884; 0.8342 0.7517 0.6927; 0.6663 0.6667 0.9448; 0.8341 0.9182 0.9396", "O": "0.1519 0.9113 0.4346; 0.5146 0.4106 0.4376; 0.4864 0.7567 0.1828; 0.3207 0.5078 0.6975"}}, "run_times": ["one phase's search with PET-MAD, and its r²SCAN+rVV10 relaxations in our DFT code, 6 runs (96 atoms): 410 to 2,052 s each on 8 vCPUs (AMD EPYC, Intel Xeon).", "one route's r²SCAN+rVV10 relaxations and elastic bands in our DFT code, with starts and steps from PET-MAD (96 atoms): 984 s on 8 vCPUs (Intel Xeon).", "r²SCAN+rVV10 single points in our DFT code, with a search for lower electronic states and Bader charges (96 atoms): 513 s on 8 vCPUs (Intel Xeon).", "the phases, bands and saddle relaxed again in r²SCAN, in our DFT code, with steps from PET-MAD (96 atoms): 289 s on 8 vCPUs (Intel Xeon).", "r²SCAN single points in our DFT code, with a search for lower electronic states (96 atoms): 310 s on 8 vCPUs (Intel Xeon).", "the phases, bands and saddle relaxed again in PBEsol, in our DFT code, with steps from PET-MAD (96 atoms): 384 s on 8 vCPUs (Intel Xeon).", "PBEsol single points in our DFT code, with a search for lower electronic states (96 atoms): 64 s on 8 vCPUs (Intel Xeon).", "the phases, bands and saddle relaxed again in LDA, in our DFT code, with steps from PET-MAD (96 atoms): 618 s on 8 vCPUs (Intel Xeon).", "LDA single points in our DFT code, with a search for lower electronic states (96 atoms): 61 s on 8 vCPUs (Intel Xeon).", "HSE06 single points in our DFT code, with a search for lower electronic states (96 atoms): 919 s on 16 vCPUs (Intel Xeon)."]}